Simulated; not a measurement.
{"formula": "Pd12Ga3Sn", "space_group": "P4/mmm", "property": "Bader charges", "method": {"name": "r²SCAN, with Bader's analysis of the density", "program": "our DFT code", "known_error": "In our tests on over 100 crystals, our DFT code's and VASP's mean charges of an element differed by 0.01 e in the median, and by about 0.3 e at most, in perchlorates, where our DFT code's match a calculation with all the electrons."}, "notes": ["Sites are numbered by element in the order of the structure's list, and are given only where an element's atoms differ by 0.05 e or more.", "A Bader charge is not an oxidation state: in a salt it's usually smaller, and in an alloy it also counts how the atoms share the space.", "Our own script averages the atoms' charges, and gives any maximum of the density on a bond between two like atoms of a non-metal or metalloid to those atoms.", "Electrons between the atoms, as in an electride, count as an atom's unless the density has a maximum there.", "The values leave out spin–orbit coupling."], "structure": {"cell": {"a": 3.934, "c": 15.516}, "sites": [["Pd", "1a", 0, 0, 0], ["Pd", "1b", 0, 0, 0.5], ["Pd", "2g", 0, 0, 0.2455], ["Pd", "4i", 0, 0.5, 0.1224], ["Pd", "4i", 0, 0.5, 0.3683], ["Ga", "1c", 0.5, 0.5, 0], ["Ga", "2h", 0.5, 0.5, 0.2445], ["Sn", "1d", 0.5, 0.5, 0.5]], "relaxed_in": "r²SCAN", "starting_structure": "a calculated one from the Alexandria database"}, "values": {"mean_charges_e": {"Pd": -0.25, "Ga": 0.69, "Sn": 0.89}, "charges_of_unlike_sites_e": {"Pd1": -0.21, "Pd2": -0.32, "Pd3": -0.22, "Pd4": -0.24, "Pd5": -0.26}, "mean_basin_volumes_Å3": {"Pd": 15.7, "Ga": 12.0, "Sn": 15.2}}, "ground_state": {"method": "r²SCAN", "program": "our DFT code", "energy_above_hull_meV_per_atom": 51, "magnetic_order": "none"}, "run_times": {"this_property": ["Our DFT code, r²SCAN single point with Bader charges (16 atoms, 864 k-points): 48 s on 16 vCPUs (Intel Xeon)."]}}